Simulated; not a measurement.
{"compound": "Hf(C8H14NO2)2(OtBu)2", "formula": "C24H46HfN2O6", "g_per_mol": 637.1, "ligands_with_charges_guessed_from_their_bond_lengths": {"C8H14NO2": "CC1(C)COC(C(C)(C)[O-])=N1, bound by 1 N and 1 O", "OtBu": "CC(C)(C)[O-], bound by 1 O"}, "crystal": "The start is a measured structure (at 100 K, Loo et al., 2005, doi:10.1039/b417389a; COD 7203707). As it's used here, it's in P2_1/c and is made of molecules, with 4 C24H46HfN2O6 in a primitive cell.", "method": "Plane-wave PAW DFT in VASP 6.6.1, at 520 eV, without spin–orbit coupling. rev-vdW-DF2 relaxed the crystal, with its cell and in its starting symmetry unless a mode at Γ proved clearly unstable, and the free molecule. r²SCAN-D4, r²SCAN+rVV10 and, in all but the dearest crystals, PBE0-D4 are single points on those structures. The compound is taken to stay this crystal and to evaporate whole: melting, other crystal forms, the loss of a ligand and decomposition weren't calculated, so a value doesn't show that it can be sublimed. Each molecule is in a cube that keeps it over 9 Å from its images, with a dipole correction. The crystal's k-mesh is 2×1×1 for its energies, in a primitive cell of 10.3×15.6×18.7 Å, and repeats over at least 10.5 Å for its relaxation. PBE0's exact exchange is cut off at 7 Å in both phases. No larger or smaller molecule was tried in the vapour. Its vibrations weren't calculated, so it has no vapour pressure, and the crystal's stability is untested.", "known_errors": ["In a check against measurements, rev-vdW-DF2 met our marks for enthalpies and temperatures, but missed our mark for changes between like compounds. They're mostly halides, carbonyls, cyclopentadienyls and β-diketonates, with no amide or alkoxide. Some vibrations, single points and gases' shapes were redone after its first scores.", "On 69 measured crystals the enthalpy's mean error was 13% in rev-vdW-DF2, 13% in r²SCAN-D4, 19% in r²SCAN+rVV10 and 11% in PBE0-D4, with biases of +8%, +3%, +17% and +3%. Part of that is the measurements', as two of one compound differ by 13% on average, in the 39 that have several. In rev-vdW-DF2 the change between 92 like pairs was off by 14 kJ/mol (81% of its mean size), with the right sign in 40 of the 53 changes of 10 kJ/mol or more.", "On 29, the kelvins at which a measured pressure is reached were off by 8%, 12%, 8% and 12%, in that order of methods, and the pressures by a mean 1.0, 1.6, 1.0 and 1.7 powers of ten. For the 16 metal-organics, hypothetical packings included, log10 of the calculated pressure over the measured one averaged +1.2, +1.9, +0.1 and +2.4, and 9 M(acac)3's entropies of sublimation were 12 to 20% too high, which r²SCAN+rVV10's high enthalpies offset.", "Hypothetical packings were off by 24% in 25 enthalpies and 15% in 6 temperatures, in rev-vdW-DF2. The worst temperature, ZrBr4's, was off by -44%.", "A second DFT program, our DFT code, repeated 44 early crystals' static energies on the same structures. It differed by a mean 1.5% in r²SCAN+rVV10, but was always lower in rev-vdW-DF2: by 4 to 7% for compounds with carbon, and by up to 18% for halides.", "In small crystals, 680 eV (six tested) or finer grids (five) moved the static energies by 0.6% at most. Another 3 Å on the least vacuum and the mesh's least repeat (eleven) moved them by up to 0.3%, or 2% in SbI3. A larger cell for the vibrations moved six crystals' entropies by up to 1.6%, and their lowest optical modes by up to 7%, but in 39 whose first cell had forces of over 0.04 eV/Å it moved the entropy by up to 6%, and in 17 of those a low mode by 10 to 58%. ", "For a random 30 early molecules of over 35 atoms, a longer search of the gas's shapes, from another seed, gained at most 0.6 kJ/mol (0.3% of the static energy). "], "spin": {"net_unpaired_electrons": "0", "about": "No other spin of the crystal's own molecule was calculated."}, "sublimation": [{"change": "Hf(C8H14NO2)2(OtBu)2, crystal → Hf(C8H14NO2)2(OtBu)2, gas", "static_energy_kJ_per_mol": {"rev-vdW-DF2": 136.7, "r²SCAN-D4": 120.1, "r²SCAN+rVV10": 143.6, "PBE0-D4": 113.2, "range": "30.4 kJ/mol, 24% of their mean size"}, "enthalpy_at_298_K_kJ_per_mol_guessed_as_2RT_less": {"rev-vdW-DF2": 131.8, "r²SCAN-D4": 115.2, "r²SCAN+rVV10": 138.6, "PBE0-D4": 108.2, "range": "30.4 kJ/mol, 25% of their mean size"}}], "parts_of_the_first_static_energy_kJ_per_mol": {"parting_the_rigid_molecules_in_rev-vdW-DF2": 141.7, "their_relaxing_in_the_gas_in_rev-vdW-DF2": -5.0, "the_D4_term_of_r²SCAN-D4": 84.4, "the_D4_term_of_PBE0-D4": 129.3}, "in_rev-vdW-DF2": {"mean_bonds_Å": {"measured": {"Hf–O": 1.995, "Hf–N": 2.376}, "relaxed_crystal": {"Hf–O": 2.009, "Hf–N": 2.367}, "gas": {"Hf–O": 2.005, "Hf–N": 2.384}}, "crystal": {"density_g_per_cm3": 1.462, "short_contacts_between_molecules_Å": {"C···H": 2.72, "H···H": 2.22, "O···H": 2.65}, "space_group": "P2_1/c", "hall_symbol": "-P 2ybc", "cell_Å_and_degrees": [10.261, 18.733, 16.236, 90.0, 111.935, 90.0], "fractional_sites": "Hf 0.7591 0.8724 0.2339; O 0.1175 0.7548 0.4168; O 0.3802 0.7721 0.2487; O 0.8831 0.9068 0.3595; O 0.6277 0.8023 0.1415; O 0.8863 0.8848 0.1703; O 0.6485 0.9597 0.2041; N 0.9101 0.7791 0.3067; N 0.5937 0.8244 0.2910; C 0.0102 0.8005 0.3775; C 0.4910 0.7941 0.2288; C 0.1358 0.9168 0.4101; C 0.0177 0.8695 0.5106; C 0.3836 0.8364 0.0735; C 0.4533 0.7074 0.1045; C 0.7890 0.9318 0.0222; C 0.0183 0.8647 0.0780; C 0.0026 0.9859 0.1397; C 0.4654 0.0332 0.2169; C 0.7204 0.0685 0.2866; C 0.5973 0.0687 0.1207; C 0.8279 0.6563 0.3002; C 0.9364 0.6985 0.1931; C 0.5985 0.8906 0.4254; C 0.6519 0.7583 0.4296; C 0.0883 0.6917 0.3586; C 0.4062 0.8020 0.3372; C 0.0092 0.8746 0.4143; C 0.4920 0.7845 0.1365; C 0.9232 0.9164 0.1030; C 0.6085 0.0317 0.2073; C 0.9391 0.7046 0.2875; C 0.5647 0.8202 0.3744; H 0.1280 0.9204 0.3407; H 0.2364 0.8918 0.4512; H 0.1322 0.9711 0.4351; H 0.1137 0.8418 0.5535; H 0.0180 0.9239 0.5364; H 0.9261 0.8407 0.5134; H 0.4112 0.8917 0.0962; H 0.2763 0.8242 0.0691; H 0.3885 0.8309 0.0072; H 0.4536 0.7029 0.0370; H 0.3480 0.6932 0.1022; H 0.5301 0.6692 0.1477; H 0.7296 0.8820 0.9992; H 0.8128 0.9551 0.9671; H 0.7217 0.9692 0.0406; H 0.1105 0.8505 0.1375; H 0.0558 0.8891 0.0291; H 0.9611 0.8152 0.0495; H 0.1018 0.9744 0.1956; H 0.9379 0.0204 0.1643; H 0.0275 0.0150 0.0884; H 0.3865 0.0041 0.1617; H 0.4287 0.0885 0.2165; H 0.4730 0.0080 0.2798; H 0.7275 0.0428 0.3492; H 0.6963 0.1257 0.2890; H 0.8241 0.0633 0.2814; H 0.5632 0.1246 0.1199; H 0.5205 0.0413 0.0629; H 0.6999 0.0682 0.1137; H 0.8389 0.6011 0.2805; H 0.8362 0.6563 0.3698; H 0.7232 0.6762 0.2583; H 0.8319 0.7137 0.1451; H 0.9596 0.6432 0.1800; H 0.0150 0.7342 0.1836; H 0.7077 0.9061 0.4379; H 0.5851 0.8852 0.4894; H 0.5289 0.9335 0.3871; H 0.6220 0.7079 0.3921; H 0.6365 0.7519 0.4930; H 0.7642 0.7674 0.4440; H 0.0960 0.6445 0.4003; H 0.1699 0.6894 0.3298; H 0.3758 0.7616 0.3758; H 0.3390 0.8497 0.3277"}, "gas": {"Hf(C8H14NO2)2(OtBu)2": {"search": "The learned potential OrbMol-v2 relaxed 32 shaken starts, with any groups turned, and no other isomer tried. DFT relaxed the shape that it has in the crystal's start, and the potential's lowest. They ended within 0.3 kJ/mol.", "ligand_atoms_at_bonding_distance": "Hf has 2 N and 4 O", "dipole_D": 4.72, "structure_Å": "Hf -0.389 0.051 0.177; O 1.372 -3.835 -0.839; O 2.671 3.068 -0.747; O -0.764 -1.008 -1.552; O 0.836 0.971 1.557; O -1.373 -0.988 1.500; O -1.632 1.486 -0.247; N 1.126 -1.776 0.054; N 1.285 1.302 -0.983; C 0.741 -2.637 -0.821; C 1.861 2.136 -0.190; C -1.579 -3.275 -1.382; C 0.020 -2.586 -3.218; C 0.850 3.382 1.696; C 2.959 2.035 2.054; C -2.301 0.149 3.400; C -1.618 -2.269 3.512; C -3.603 -1.599 2.123; C -2.260 3.615 -1.154; C -3.236 1.460 -2.033; C -3.834 2.280 0.271; C 3.558 -1.666 0.304; C 2.095 -2.177 2.300; C 0.632 1.580 -3.364; C 2.800 0.466 -2.710; C 2.228 -3.835 0.353; C 2.469 2.934 -2.194; C -0.407 -2.346 -1.761; C 1.619 2.104 1.302; C -2.217 -1.172 2.624; C -2.729 2.200 -0.789; C 2.280 -2.351 0.797; C 1.782 1.557 -2.362; H -1.879 -3.079 -0.342; H -1.313 -4.337 -1.496; H -2.428 -3.040 -2.041; H 0.312 -3.633 -3.387; H -0.831 -2.339 -3.869; H 0.863 -1.934 -3.489; H -0.119 3.400 1.175; H 1.418 4.293 1.452; H 0.664 3.349 2.779; H 2.743 1.983 3.132; H 3.583 2.919 1.853; H 3.520 1.133 1.770; H -1.291 0.469 3.697; H -2.923 0.042 4.304; H -2.736 0.934 2.764; H -1.485 -3.195 2.930; H -2.273 -2.487 4.371; H -0.637 -1.950 3.896; H -3.531 -2.549 1.571; H -4.008 -0.836 1.441; H -4.306 -1.732 2.960; H -1.902 4.142 -0.256; H -3.079 4.203 -1.599; H -1.433 3.569 -1.880; H -2.440 1.389 -2.788; H -4.102 1.979 -2.476; H -3.533 0.435 -1.763; H -4.700 2.852 -0.101; H -3.453 2.771 1.180; H -4.174 1.268 0.539; H 4.433 -2.041 0.858; H 3.714 -1.855 -0.770; H 3.484 -0.580 0.455; H 2.009 -1.107 2.543; H 2.951 -2.606 2.844; H 1.174 -2.676 2.634; H 0.095 0.621 -3.334; H 1.013 1.753 -4.383; H -0.083 2.378 -3.116; H 3.656 0.497 -2.019; H 3.172 0.601 -3.738; H 2.331 -0.525 -2.632; H 3.202 -4.252 0.066; H 1.744 -4.483 1.101; H 3.450 3.010 -2.680; H 1.823 3.769 -2.512"}}}, "run_times": ["r²SCAN single point on a molecule, to choose its spin, in VASP (79 atoms): 69 s on 32 vCPUs (AMD EPYC).", "rev-vdW-DF2 relaxation of a crystal and its cell in VASP (316 atoms): 2,693 s on 32 vCPUs (AMD EPYC).", "single points on a crystal, up to r²SCAN+rVV10, in VASP (316 atoms): 1,286 s on 32 vCPUs (AMD EPYC).", "single points on a crystal, up to PBE0, in VASP (316 atoms): 5,502 s on 32 vCPUs (Intel Xeon).", "rev-vdW-DF2 single point on a molecule in its crystal's shape, in VASP (79 atoms): 196 s on 32 vCPUs (AMD EPYC).", "a search of a molecule's shapes, with the learned potential OrbMol-v2 (79 atoms): 522 s on 8 vCPUs (AMD EPYC).", "rev-vdW-DF2 relaxation of a molecule in VASP, 2 runs (79 atoms): 693 to 1,422 s each on 32 vCPUs (AMD EPYC).", "single points on a molecule, up to r²SCAN+rVV10, in VASP (79 atoms): 738 s on 32 vCPUs (AMD EPYC).", "single points on a molecule, up to PBE0, in VASP (79 atoms): 1,191 s on 32 vCPUs (AMD EPYC)."]}